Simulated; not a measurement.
{"formula": "Ag2CoAlF7", "space_group": "P-1", "property": "Raman spectrum", "method": {"name": "harmonic modes at Γ, from force constants by displacements in r²SCAN+U", "program": "The DFT code, with our own scripts for the modes and their symmetries", "known_error": "In our tests on 11 magnets with a gap, ten of them with a U, half of 62 measured Raman lines were met within 1.2%, and nine in ten within 3.8%."}, "notes": ["Only a few kinds of bond are examined in naming a mode's motion, so it may also stretch others.", "Scattering by magnons is left out.", "Wavevectors q are in the reciprocal axes of the conventional cell.", "The remaining notes are on the crystal's structure and ground state.", "In our tests on five chlorides and bromides, the gap in r²SCAN with a U was up to 1.5 eV too narrow. We have tested no fluoride, whose gap may be several eV too narrow.", "r²SCAN+U can choose the wrong magnetic order, or give one to a crystal that really has none.", "With a U, an order of the d orbitals can distort a crystal far more than it really does."], "caution": "Some of these results are doubtful; see the notes after them.", "values": {"lines_allowed_by_symmetry": 21, "strongest_line_cm-1": null, "strongest_line_percent_of_area": null, "strongest_line_efficiency_1e-9_per_cm_per_sr": null, "total_efficiency_1e-9_per_cm_per_sr": null, "lines": [{"frequency_cm-1": 44, "symmetry": "Ag", "kinetic_energy_and_motion": "F 100%; turns AlF₆ groups"}, {"frequency_cm-1": 92, "symmetry": "Ag", "kinetic_energy_and_motion": "F 100%; turns AlF₆ groups"}, {"frequency_cm-1": 121, "symmetry": "Ag", "kinetic_energy_and_motion": "F 100%; turns AlF₆ groups"}, {"frequency_cm-1": 129, "symmetry": "Ag", "kinetic_energy_and_motion": "F 100%; turns AlF₆ groups"}, {"frequency_cm-1": 137, "symmetry": "Ag", "kinetic_energy_and_motion": "F 100%; turns AlF₆ groups"}, {"frequency_cm-1": 148, "symmetry": "Ag", "kinetic_energy_and_motion": "F 100%"}, {"frequency_cm-1": 167, "symmetry": "Ag", "kinetic_energy_and_motion": "F 100%; turns AlF₆ groups"}, {"frequency_cm-1": 219, "symmetry": "Ag", "kinetic_energy_and_motion": "F 100%"}, {"frequency_cm-1": 281, "symmetry": "Ag", "kinetic_energy_and_motion": "F 100%; bends AlF₆ groups"}, {"frequency_cm-1": 281, "symmetry": "Ag", "kinetic_energy_and_motion": "F 100%; bends AlF₆ groups"}, {"frequency_cm-1": 323, "symmetry": "Ag", "kinetic_energy_and_motion": "F 100%; bends AlF₆ groups"}, {"frequency_cm-1": 329, "symmetry": "Ag", "kinetic_energy_and_motion": "F 100%; bends AlF₆ groups"}, {"frequency_cm-1": 338, "symmetry": "Ag", "kinetic_energy_and_motion": "F 100%; bends AlF₆ groups"}, {"frequency_cm-1": 341, "symmetry": "Ag", "kinetic_energy_and_motion": "F 100%; bends AlF₆ groups"}, {"frequency_cm-1": 357, "symmetry": "Ag", "kinetic_energy_and_motion": "F 100%; stretches Co–F"}, {"frequency_cm-1": 394, "symmetry": "Ag", "kinetic_energy_and_motion": "F 100%; stretches Al–F antisymmetrically"}, {"frequency_cm-1": 422, "symmetry": "Ag", "kinetic_energy_and_motion": "F 100%; stretches Al–F antisymmetrically"}, {"frequency_cm-1": 429, "symmetry": "Ag", "kinetic_energy_and_motion": "F 100%; stretches Al–F antisymmetrically"}, {"frequency_cm-1": 529, "symmetry": "Ag", "kinetic_energy_and_motion": "F 100%; stretches Al–F antisymmetrically"}, {"frequency_cm-1": 577, "symmetry": "Ag", "kinetic_energy_and_motion": "F 100%; stretches Al–F symmetrically"}, {"frequency_cm-1": 599, "symmetry": "Ag", "kinetic_energy_and_motion": "F 100%; stretches Al–F symmetrically"}], "optical_modes_by_where_symmetry_allows_them": {"Raman": "21Ag", "infrared": "42Au"}}, "structure": {"cell": {"a": 7.215, "b": 7.265, "c": 7.282, "alpha": 88.22, "beta": 60.38, "gamma": 60.71}, "sites": [["Ag", "1a", 0, 0, 0], ["Ag", "1b", 0, 0, 0.5], ["Ag", "1c", 0, 0.5, 0], ["Ag", "1d", 0.5, 0, 0], ["Co", "1g", 0, 0.5, 0.5], ["Co", "1h", 0.5, 0.5, 0.5], ["Al", "1e", 0.5, 0.5, 0], ["Al", "1f", 0.5, 0, 0.5], ["F", "2i", 0.1294, 0.6218, 0.6202], ["F", "2i", 0.2336, 0.1835, 0.4813], ["F", "2i", 0.2659, 0.7945, 0.1255], ["F", "2i", 0.2725, 0.435, 0.1811], ["F", "2i", 0.3115, 0.1271, 0.7952], ["F", "2i", 0.3852, 0.8205, 0.5623], ["F", "2i", 0.3984, 0.5127, 0.8163]], "relaxed_in": "r²SCAN+U (U = 2.3 eV on Co)", "starting_structure": "a calculated one from the Materials Cloud three-dimensional crystals database, as copied in the data set Massive Atomic Diversity"}, "ground_state": {"method": "r²SCAN+U", "program": "dft", "energy_above_hull_meV_per_atom": 6, "magnetic_order": "ferrimagnetic"}, "notes_on_the_results": {"notes": ["The lines' areas aren't calculated. The DFT code gives a magnet's only in a GGA, and in PBEsol without a U this one has no gap, or almost none.", "The lowest frequency is too near zero to tell whether the crystal would distort, since for such a vibration a real one under 20 cm⁻¹ can't be told from an imaginary one.", "Its harmonic spectrum, by frozen waves, has a mode of 19i cm⁻¹ at q = (1/2, 1/2, 1/2), so the crystal may distort at 0 K, and all of this is for the undistorted structure.", "The remaining notes are on the crystal's structure and ground state.", "The crystal's structure is within 0.1 Å of space group C2/c.", "The crystal's relaxation began in space group Imma with 22 atoms in the primitive cell, and didn't keep that symmetry.", "Its opposed Co moments are equal, as in an antiferromagnet, and it counts as ferrimagnetic only because no symmetry relates their sites."]}, "run_times": {"this_property": ["r²SCAN+U finite-difference Γ-point phonons with their ground state (22 atoms, 4×4×4 k-mesh, spin-polarised): 2.1 h on 16 vCPUs (Intel Xeon).", "PBEsol single point (22 atoms, 48 k-points, spin-polarised): 11 s on 16 vCPUs (AMD EPYC).", "Together these used 33 vCPU-hours."]}}